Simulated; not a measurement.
{"formula": "Ba3SnI2", "space_group": "C2/m", "property": "Mössbauer parameters", "of": {"nucleus": "119Sn"}, "method": {"name": "r²SCAN+rVV10", "program": "dft", "known_error": "In our tests its isomer shifts missed 27 measured ones by 0.12 mm/s on average, and its splittings were typically a quarter off, and too large for tin(II)."}, "notes": ["The parameters are for atoms at rest. Velocities are for the γ ray of 23.87 keV. The splitting has the sign of eQVzz, for the excited level's tabulated quadrupole moment Q of −132 mb (Stone, IAEA, INDC(NDS)-0833, 2021).", "The isomer shift is against CaSnO₃ or SnO₂, from the density at the nucleus by a straight line that is fitted to the measured shifts of 27 sites. How well it ranks similar crystals hasn't been tested.", "Spin–orbit coupling is left out, which can move the gradients at and beside Sn and I. In our tests it moved some heavy elements' by next to nothing, and Bi's in Bi₂Se₃ by over half."], "caution": "The crystal's structure or ground state is in some doubt; see the notes after the results.", "values": {"sites": {"Sn": {"isomer_shift_mm_per_s": 1.97, "quadrupole_splitting_mm_per_s": -0.22, "Vzz_1e21_V_per_m2": 2.67, "asymmetry": 0.09, "Vzz_axis": "at 58° to its shortest bond (to Ba)"}}}, "structure": {"cell": {"a": 8.829, "b": 15.254, "c": 8.657, "beta": 109.58}, "sites": [["Ba", "4i", 0.2805, 0, 0.778], ["Ba", "8j", 0.2459, 0.3224, 0.771], ["Sn", "4g", 0, 0.3316, 0], ["I", "2a", 0, 0, 0], ["I", "2d", 0, 0.5, 0.5], ["I", "4h", 0, 0.1553, 0.5]], "relaxed_in": "r²SCAN+rVV10", "starting_structure": "a calculated one from the Alexandria database"}, "ground_state": {"method": "r²SCAN+rVV10", "program": "dft", "energy_above_hull_meV_per_atom": 0, "magnetic_order": "none"}, "notes_on_the_results": {"notes": ["By Löwdin's projections, Sn's valence shell holds 1.38 s and 3.37 p electrons, of which the p orbital along the axis of Vzz holds 1.14 electrons, and the two across it 1.12 each on average. These counts move charge from anions to cations, so they compare only between sites with like neighbours, and to about 0.03 electron. In our tests an imbalance of under 0.2 electron followed the gradient poorly. In a few test crystals an s electron was worth about +3.6 mm/s of shift, and a p electron −0.4.", "The remaining notes are on the crystal's structure and ground state.", "In r²SCAN+rVV10, a gap as narrow as this crystal's is often half the real one, or less."]}, "run_times": {"this_property": ["r²SCAN+rVV10 single point with electric field gradients (12 atoms, 80 k-points): 15 s on 16 vCPUs (Intel Xeon).", "r²SCAN+rVV10 single point (12 atoms, 80 k-points): 10 s on 16 vCPUs (AMD EPYC).", "Together these used 6.7 vCPU-minutes."]}}